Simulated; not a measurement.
{"title": "A matched pair for the selective deposition of Ru: Ru(dmbd)(CO)₃, with SiMe₃(NMe₂) as the inhibitor, on Ru(0001) and on SiOCH", "precursor": "Ru(dmbd)(CO)₃ [tricarbonyl(2,3-dimethylbutadiene)ruthenium]", "inhibitor": "SiMe₃(NMe₂) [(dimethylamino)trimethylsilane]", "co-reactant": "H₂ [hydrogen]", "series": ["Selective deposition: each precursor, after SiMe₃(NMe₂) [(dimethylamino)trimethylsilane], on two surfaces. The first is bare Ru(0001), and the second is methylated amorphous SiO₂ (a model of SiOCH), with 2.8 Si–CH₃ and 1.4 OH per nm²", "Selective deposition: Ru(dmbd)(CO)₃ [tricarbonyl(2,3-dimethylbutadiene)ruthenium], after each inhibitor, on two surfaces. The first is bare Ru(0001), and the second is methylated amorphous SiO₂ (a model of SiOCH), with 2.8 Si–CH₃ and 1.4 OH per nm²"], "method": "Plane-wave PAW DFT, on periodic slabs. Learned potentials quenched any glass and proposed the poses and paths, and r²SCAN+rVV10 refined the lowest, so it gives the structures, bond lengths and charges. The other functionals' energies are single points on those structures, with hybrids only where the slab has a gap. A lower pose or path may exist, and only a few sorts of first reaction were searched. On a layer those were up to three sorts at what is left of the surface, and one attack on the inhibitor.", "known_errors": "Such calculations failed our test of whether they predict a measured selectivity. A kinetic rule, which we fixed beforehand, turned their energies into a call of growth on one surface, on the other, or with no selectivity. It was right for 22 of 50 published cases (44%), where always saying “no selectivity” is right for 25. Of the 25 selective cases it got 6 and had 3 backwards, and it called 9 of the other 25 selective. Where all the functionals agreed it was right for 19 of 38. On 24 further cases it got 11, as does that same guess. This tests the slabs, the energies and that rule together, and says nothing of any one energy's accuracy. The simpler comparisons of rates that are given here weren't tested themselves, and neither they nor the methods' agreement should be read as a forecast of whether or where a film grows. Each surface is one small, ideal patch, which is taken to stay as it is. A rate is that of the most reactive site that was found, however scarce, so a face with few such sites can seem as reactive as one with many. Steps, grain boundaries, dirt, later reactions, the precursor's decomposition in the gas and the growth of nuclei are left out, so a ratio of first steps' rates isn't a film's selectivity. This method's transition states missed our check against measurements: r²SCAN+rVV10 put 18 of 19, mostly of small molecules on silicon and metals, lower against the gas than experiments do, and was off by 0.38 eV on average (76% of their mean size, or 3.7 decades in a rate at 250 °C), and rev-vdW-DF2 by 0.30 eV (59%). A second check judged r²SCAN+rVV10's mean errors by pass marks that we fixed beforehand. Its measurements are mostly of small molecules, and its desorptions mostly of weakly bound ones, near 200 K. The 55 free-energy barriers to desorption from metals were 22% off, mostly too high, which passes, but is no better than guessing one value for all (rev-vdW-DF2 was 30% off, mostly too low, and misses). Without Au and Ag r²SCAN+rVV10's error is 32%, which would miss. The 31 on bare oxides and graphite were 18% off, which passes (rev-vdW-DF2 was 29% off, and misses). The 20 prefactors of desorption were 1.5 decades off, mostly too high, which only just passes, but is no better than guessing one value for all. The 16 free-energy barriers to a first reaction on metals were 26% off, mostly too low, which misses (rev-vdW-DF2 was 26% off, mostly too low, and misses). The 14 free-energy barriers to a layer's decomposition on metals were 51% off, mostly too high, which misses, and is no better than guessing one value for all (rev-vdW-DF2 was 50% off, and misses). The worst was four times too high, in a perfect layer that left its fragments no free site, and 3 more layers gave no value. The 10 chances that a precursor reacts at a collision were 4.2 decades off, too high in 8, which misses, and is no better than guessing one value for all (rev-vdW-DF2 was 4.0 decades off, too high in 8, and misses). About half of those references are our estimates from the dose that saturates a face, whereas the calculation is for its best site. The 12 chances that H₂ or CH₄ reacts at a collision with a metal were 1.6 decades off, too high in 12, which passes (rev-vdW-DF2 was 1.0 decades off, too high in 10, and passes). The 43 full layers' densities were 27% off, which misses. On metals the outcome was right for 42 of 43 molecules that react on heating, and 18 of 27 that leave whole, which misses. Another 5 of its slowest cases hadn't ended. No rate was checked for a precursor of Mo, Ru or Hf, on a native oxide, or for any precursor on a layer. The SiOCH slab may not be in its lowest form. ", "definitions": "Energies are electronic ones, in eV, with no zero-point term. A binding energy, a top and a reaction energy count from the surface and the molecule apart, and are negative where they lie lower. A reaction's top is its highest saddle, or what stands in for one, and its products may lie higher still. Its barrier is that top above the whole molecule's bound state, as it's given. No barrier was searched between that state and the gas or a path's start, so the desorption barrier is taken as the binding's size. A reaction's values are those of the site where its path was followed, and its product may lie lower at another. A table of the fastest reaction's rates takes each method's own fastest at each temperature. But on a layer each reaction's way in from the gas was followed too, and gives the top where it's the harder step. A layer's loss counts from the intact layer, with any co-reactant apart. It's that of one of the better-held molecules, so a weaker one may go sooner, and the last ones later. A method that has no value for it is given r²SCAN+rVV10's in the fates. Those and the uptakes are a freshly dosed layer's, before any co-reactant. A star marks what is bound to the surface, and ·H a molecule or ligand that has taken up a hydrogen.", "rates": {"about": "Rates are by transition-state theory, from each named method's energies on r²SCAN+rVV10's structures, with a value for each temperature. The spread is the range of the methods' logarithms. rev-vdW-DF2 and optB88-vdW are close kin, so their agreement shows little. Gases are ideal, with their translation, rigid rotation, symmetry number and spin. Calculated vibrations are r²SCAN+rVV10's harmonic ones, of the whole molecule and of the surface's light atoms that it engages. A small imaginary one counts as real, and any under 50 cm⁻¹ is raised to that. Vibrations from the clean face are r²SCAN+rVV10's harmonic ones for the same sort of state without the inhibitor, so they leave out any entropy that crowding takes. Estimated vibrations come from a rule of ours, which turns a gas's rigid motions into soft vibrations and is fitted to calculated ones, so their prefactors are only typical ones. On 919 calculated states, most of them outside that fit, it misses the free energy's thermal part by 12% on average (about 13-fold in a rate at 280 °C), and by far more with bulky ligands, so it's shifted to match a like calculated state where there is one. For a bulky precursor that is bonded or reacting on an insulator's layer, that shift instead comes from fits of ours to how tightly its structure is held, made on about 4,000 calculated states. With each face left out in turn, they miss those states' thermal part by 5% on average (about threefold in a rate at 250 °C). They're less sure in the most crowded states, and at a top that is no saddle. On a conductor's layer the same fits are used, and are less sure, since they were made on insulators. They're corrected there by half of their mean miss on the clean face, for that precursor or else for others. Every site is taken to cover 0.2 nm², to match the calculated one, to ignore its neighbours and to trap each molecule that strikes it while it's empty. Desorption follows from that by detailed balance. “At once” marks a constant over kT/h, about 10¹³ s⁻¹, where this theory fails and no spread is given. A reaction's rate is how fast an unreacted site is converted for good, if that were its only reaction. A product can fall back until its by-product leaves, or until a further step uses it up, which is assumed to take a second. Only the time that a site spends unreacted is counted, unless a reaction's note says otherwise, so a rate can exceed that step's. A reaction with no barrier, whose product lies below the bound molecule, is taken straight from the gas, with no wait as that molecule, so its rate is an upper limit. A layer's group that leaves as a molecule counts as lost only once it's in the gas. An H atom that splits off an arriving molecule on a metal is assumed not to return. The rate includes the wait for a molecule, so it can't exceed the collisions, and methods that all reach that limit may still differ on the barrier. Tunnelling, other conformers and a weakly bound molecule's free gliding are left out, so the spread isn't the whole error. These are single steps on an ideal face, and not rates of growth.", "celsius": [150, 250, 350], "pressures_Pa": {"precursor": 10, "inhibitor": 100, "co-reactant": 100}}, "surfaces": {"Ru(0001)": {"is": "bare Ru(0001)", "work_function_eV": {"r²SCAN+rVV10": 5.15}}, "SiOCH": {"is": "methylated amorphous SiO₂ (a model of SiOCH), with 2.8 Si–CH₃ and 1.4 OH per nm²", "note": "This is one patch of 1.5 nm² of one glass, whose sites differ from each other and from other patches'. It has strained small rings, and hollows about 5 Å deep. Its methyls are all on top, where a real low-k film also has them inside, and often pores.", "slab's_band_edges_from_the_vacuum_eV": {"r²SCAN+rVV10": {"highest_filled": -7.73, "lowest_empty": -1.43}, "HSE06-D3(BJ)": {"highest_filled": -8.57, "lowest_empty": -1.24}}}}, "precursor_on_the_clean_surfaces": {"Ru(0001)": {"cell": "1.01 nm², 64 atoms before the gas, 3×3 k-points and 540 eV", "whole_molecule": {"held_by": "9 bonds between its C and the face's Ru, 3 bonds between its O and the face's Ru and 3 bonds between its Ru and the face's Ru", "shortest_distances_Å": {"its C to the face's Ru": 2.13, "its O to the face's Ru": 2.13, "its Ru to the face's Ru": 2.76}, "its_most_stretched_bond": "C–O, by 9%", "bader_charge_of_the_bound_molecule_e": -1.48, "binding_energy_eV": {"r²SCAN+rVV10": -4.14, "rev-vdW-DF2": -3.49, "optB88-vdW": -3.22, "spread": "0.92 eV (22%)"}, "vibrations": "calculated", "desorption": {"log10_prefactor_per_second_at_250_C": 20.8, "log10_rate_constant_per_second": {"r²SCAN+rVV10": [-28.4, -19.0, -12.6], "rev-vdW-DF2": [-20.7, -12.7, -7.4], "optB88-vdW": [-17.4, -10.1, -5.1], "spread": [11.0, 8.9, 7.5]}}}, "fastest_reaction_by_r²SCAN+rVV10_at_250_C": {"equation": "Ru(dmbd)(CO)₃ → Ru(dmbd)(CO)₂* + CO*", "doubts": ["Some of these results are doubtful; see the notes after them."], "sort": "scission of its Ru–CO bond", "bader_charge_of_the_gas's_atoms_at_its_end_e": -1.04, "reaction_energy_eV": {"r²SCAN+rVV10": -4.6, "rev-vdW-DF2": -3.95, "optB88-vdW": -3.8, "spread": "0.80 eV (17%)"}, "vibrations": "calculated", "notes_on_the_results": {"doubts": ["No barrier was found on the path to its product, so its rate is an upper limit.", "Its reaction energy is that of a lower form of the product, to which no way was calculated."]}}, "other_reactions": [{"equation": "Ru(dmbd)(CO)₃ → C₉H₉O₃Ru* + H*, by C–H scission", "doubts": ["Some of these results are doubtful; see the notes after them."], "r²SCAN+rVV10": {"reaction_energy_eV": -4.82}, "notes_on_the_results": {"doubts": ["In its product's settled form a further bond (Ru–C) is 43% longer than in the gas, and so has all but parted.", "Its reaction energy is that of a lower form of the product, to which no way was calculated."]}}]}, "SiOCH": {"cell": "1.45 nm², 109 atoms before the gas, 1×1 k-points and 540 eV", "whole_molecule": {"held_by": "1 hydrogen bond between its O and the face's H", "shortest_distances_Å": {"its O to the face's H": 2.14}, "bader_charge_of_the_bound_molecule_e": 0.0, "binding_energy_eV": {"r²SCAN+rVV10": -0.69, "rev-vdW-DF2": -0.59, "optB88-vdW": -0.89, "HSE06-D3(BJ)": -0.77, "ωB97M-V": -0.72, "spread": "0.30 eV (43%)"}, "vibrations": "calculated", "desorption": {"log10_rate_constant_per_second": {"r²SCAN+rVV10": [11.8, "at once", "at once"], "rev-vdW-DF2": [12.9, "at once", "at once"], "optB88-vdW": [9.3, 11.1, 12.3], "HSE06-D3(BJ)": [10.8, 12.3, "at once"], "ωB97M-V": [11.3, 12.7, "at once"], "spread": [3.6, null, null]}}}, "fastest_reaction_by_r²SCAN+rVV10_at_250_C": {"equation": "O–H* + Ru(dmbd)(CO)₃ → O–Ru(CO)₃(dmbd·H)*", "doubts": ["Some of these results are doubtful; see the notes after them."], "sort": "addition of the face's O–H to its dmbd ligand and its Ru", "lengths_at_its_top_Å": {"O–H, parting": 1.56, "H–C, forming": 1.22, "Ru–O, forming": 2.97}, "bader_charge_of_the_gas's_atoms_at_its_end_e": 0.7, "reaction_energy_eV": {"r²SCAN+rVV10": -0.7, "rev-vdW-DF2": -0.55, "optB88-vdW": -0.91, "HSE06-D3(BJ)": -0.66, "ωB97M-V": -0.73, "spread": "0.36 eV (51%)"}, "vibrations": "calculated", "log10_prefactor_per_second_at_250_C": 12.1, "notes_on_the_results": {"doubts": ["By r²SCAN+rVV10 at 250 °C its product mostly falls back, so its rate rests on the assumed further step, and would be higher if that is quicker.", "A path with a saddle 0.34 eV lower was passed over, for its poorer product or its other stages."]}}, "other_reactions": [{"equation": "Ru(dmbd)(CO)₃ → Ru(dmbd)(CO)₂* + CO", "r²SCAN+rVV10": {"reaction_energy_with_the_by_product_in_the_gas_eV": 1.06}}]}}, "inhibitor_on_the_clean_surfaces": {"Ru(0001)": {"cell": "1.01 nm², 64 atoms before the gas, 3×3 k-points and 510 eV", "whole_molecule": {"held_by": "1 bond between its N and the face's Ru", "shortest_distances_Å": {"its N to the face's Ru": 2.35}, "its_most_stretched_bond": "Si–N, by 5%", "bader_charge_of_the_bound_molecule_e": 0.03, "binding_energy_eV": {"r²SCAN+rVV10": -1.45, "rev-vdW-DF2": -1.1, "optB88-vdW": -1.15, "spread": "0.35 eV (24%)"}, "vibrations": "calculated", "desorption": {"log10_prefactor_per_second_at_250_C": 18.7, "log10_rate_constant_per_second": {"r²SCAN+rVV10": [1.7, 5.0, 7.2], "rev-vdW-DF2": [5.9, 8.4, 10.0], "optB88-vdW": [5.3, 7.9, 9.6], "spread": [4.2, 3.4, 2.8]}}}, "fastest_reaction_by_r²SCAN+rVV10_at_250_C": {"equation": "SiMe₃(NMe₂) → C₅H₁₄NSi* + H*, by C–H scission", "doubts": ["Some of these results are doubtful; see the notes after them."], "sort": "scission of one of its C–H bonds", "lengths_at_its_top_Å": {"C–H, parting": 1.45}, "bader_charge_of_the_gas's_atoms_at_its_end_e": -0.6, "reaction_energy_eV": {"r²SCAN+rVV10": -2.25, "rev-vdW-DF2": -1.81, "optB88-vdW": -1.68, "spread": "0.57 eV (25%)"}, "vibrations": "calculated", "log10_prefactor_per_second_at_250_C": 12.0, "notes_on_the_results": {"doubts": ["Its reaction energy is that of a lower form of the product, to which no way was calculated."]}}, "other_reactions": [{"equation": "SiMe₃(NMe₂) → SiMe₃* + NMe₂*", "doubts": ["Some of these results are doubtful; see the notes after them."], "r²SCAN+rVV10": {"reaction_energy_eV": -2.14}, "notes_on_the_results": {"doubts": ["No path was found.", "On its path the molecule comes near its periodic image, so the values include that contact.", "Its reaction energy is that of a lower form of the product, to which no way was calculated."]}}]}, "SiOCH": {"cell": "1.45 nm², 109 atoms before the gas, 1×1 k-points and 540 eV", "whole_molecule": {"held_by": "1 hydrogen bond between its N and the face's H", "shortest_distances_Å": {"its N to the face's H": 1.68}, "bader_charge_of_the_bound_molecule_e": 0.08, "binding_energy_eV": {"r²SCAN+rVV10": -0.84, "rev-vdW-DF2": -0.79, "optB88-vdW": -0.98, "HSE06-D3(BJ)": -0.88, "ωB97M-V": -0.82, "spread": "0.19 eV (23%)"}, "vibrations": "calculated", "desorption": {"log10_prefactor_per_second_at_250_C": 18.2, "log10_rate_constant_per_second": {"r²SCAN+rVV10": [9.3, 11.0, 12.2], "rev-vdW-DF2": [9.9, 11.5, 12.6], "optB88-vdW": [7.6, 9.7, 11.0], "HSE06-D3(BJ)": [8.8, 10.6, 11.8], "ωB97M-V": [9.5, 11.2, 12.3], "spread": [2.3, 1.8, 1.6]}}}, "fastest_reaction_by_r²SCAN+rVV10_at_250_C": {"equation": "O–H* + SiMe₃(NMe₂) → O–SiMe₃* + HNMe₂", "sort": "exchange of its NMe₂ with the face's O–H", "lengths_at_its_top_Å": {"O–H, parting": 1.65, "H–N, forming": 1.05, "Si–O, forming": 2.31}, "reaction_energy_with_the_by_product_in_the_gas_eV": {"r²SCAN+rVV10": -1.0, "rev-vdW-DF2": -0.93, "optB88-vdW": -1.06, "HSE06-D3(BJ)": -1.07, "ωB97M-V": -1.02, "spread": "0.14 eV (14%)"}, "desorption_barrier_of_the_by_product_eV": {"r²SCAN+rVV10": 0.41, "rev-vdW-DF2": 0.4, "optB88-vdW": 0.57, "HSE06-D3(BJ)": 0.46, "ωB97M-V": 0.45, "spread": "0.17 eV (41%)"}, "vibrations": "calculated", "log10_prefactor_per_second_at_250_C": 11.9}}}, "inhibitor_layers": {"Ru(0001)": {"form": "a layer of SiC₅H₁₄N from SiMe₃(NMe₂), held by C–Ru and N–Ru bonds (SiMe₃(NMe₂) → SiC₅H₁₄N* + ½ H₂)", "molecules_in_the_cell": 3, "molecules_per_nm2": 1.9, "height_Å": 5.4, "bonds_to_the_face": {"C–Ru": {"for_each_molecule": 3.0, "mean_Å": 2.33}, "N–Ru": {"for_each_molecule": 1.0, "mean_Å": 2.34}}, "share_of_the_face_hidden_from_above": 0.8, "widest_opening_from_above_Å": 1.8, "widest_opening_with_one_missing_Å": 7.6, "energy_of_adding_the_first_eV": {"r²SCAN+rVV10": -1.65, "rev-vdW-DF2": -1.35, "optB88-vdW": -1.29, "spread": "0.36 eV (22%)"}, "loss_by_heat": {"equation": "C₅H₁₄NSi* → CH₂* + C₄H₁₂NSi*", "doubts": ["Only the scission of one of each molecule's Si–C bonds was searched. Its other bonds may part far sooner.", "Some of these results are doubtful; see the notes after them."], "reaction_energy_eV": {"r²SCAN+rVV10": -0.73, "rev-vdW-DF2": -0.68, "optB88-vdW": -0.59, "spread": "0.14 eV (19%)"}, "vibrations": "calculated and estimated", "log10_rate_of_crossing_its_top_per_molecule_per_second": {"r²SCAN+rVV10": [10.1, 10.6, 11.0], "rev-vdW-DF2": [10.3, 10.8, 11.1], "optB88-vdW": [9.4, 10.1, 10.5], "spread": [0.9, 0.7, 0.6]}, "notes_on_the_results": {"doubts": ["By r²SCAN+rVV10 at 250 °C its product mostly falls back, so its rate of crossing is an upper limit on its decomposing by this path.", "Another proposed path, which might be lower, came to nothing in DFT.", "In C₅H₁₄NSi* → CH₂* + C₄H₁₂NSi* nothing was followed to the gas. Its products were reached by no joined path, and may still lie far above their lowest places. So the molecule may decompose nearly as fast as it crosses that top.", "Its reaction energy is that of a lower form of the product, to which no way was calculated."]}}, "loss_by_H₂": {"equation": "C₅H₁₄NSi* + H₂ → SiMe₃(NMe₂) + H*", "doubts": ["Some of these results are doubtful; see the notes after them."], "reaction_energy_with_the_by_product_in_the_gas_eV": {"r²SCAN+rVV10": 0.61, "rev-vdW-DF2": 0.45, "optB88-vdW": 0.54, "spread": "0.16 eV (26%)"}, "vibrations": "calculated", "log10_rate_per_molecule_per_second": {"r²SCAN+rVV10": [-1.6, 2.5, 4.5], "rev-vdW-DF2": [1.6, 3.6, 3.9], "optB88-vdW": [2.0, 3.4, 3.5], "spread": [3.6, 1.1, 1.0]}, "notes_on_the_results": {"doubts": ["Its path passes through a minimum at -1.14 eV in r²SCAN+rVV10, and its rate includes the wait there, with another state's vibrations standing in for that minimum's.", "This is of H₂'s binding. The face has rearranged under the bound molecule, in that 2 of its Ru–C and 1 of its Ru–H bonds parted. The binding includes that, and no barrier to it was searched for.", "This is of H₂'s binding. The bound molecule has a bond far longer than in the gas (H–H, by 31%), so it's only loosely called whole.", "The layer is crowded, in that its weakest molecule gains 0.4 eV less than a lone one in r²SCAN+rVV10. Any one molecule's loss can relieve that, so a fast loss may only thin the layer."]}}}, "SiOCH": {"form": "a layer of SiC₃H₉ from SiMe₃(NMe₂), held by Si–O bonds, in place of some of the face's H (SiMe₃(NMe₂) + H* → SiC₃H₉* + C₂H₇N)", "doubts": ["Some of these results are doubtful; see the notes after them."], "molecules_in_the_cell": 1, "molecules_per_nm2": 0.7, "height_Å": 3.1, "bonds_to_the_face": {"Si–O": {"for_each_molecule": 1.0, "mean_Å": 1.65}}, "share_of_the_face_hidden_from_above": 0.2, "widest_opening_from_above_Å": 10.4, "face's_protons_left_in_the_cell": {"O–H": 1}, "energy_of_adding_the_first_eV": {"r²SCAN+rVV10": -1.0, "rev-vdW-DF2": -0.94, "optB88-vdW": -1.09, "HSE06-D3(BJ)": -1.1, "ωB97M-V": -1.03, "spread": "0.16 eV (16%)"}, "loss_by_H₂": {"equation": "C₃H₉Si* + H₂ → C₃H₁₀Si + H*", "reaction_energy_with_the_by_product_in_the_gas_eV": {"r²SCAN+rVV10": 1.37, "rev-vdW-DF2": 1.31, "optB88-vdW": 1.5, "HSE06-D3(BJ)": 1.38, "ωB97M-V": 1.38, "spread": "0.19 eV (14%)"}, "vibrations": "calculated", "log10_rate_per_molecule_per_second": {"r²SCAN+rVV10": [-27.3, -21.4, -17.4], "rev-vdW-DF2": [-26.5, -20.7, -16.8], "optB88-vdW": [-27.1, -21.2, -17.2], "HSE06-D3(BJ)": [-27.5, -21.5, -17.5], "ωB97M-V": [-28.8, -22.6, -18.4], "spread": [2.3, 1.9, 1.6]}}, "notes_on_the_results": {"doubts": ["The layer that we call full hides 20% of the face, not counting the face's own groups, and has an opening 10.4 Å wide. One more molecule can be added, and only our criterion on its energy stops the layer there."]}}}, "precursor_on_a_full_layer": {"Ru(0001)": {"note": "These take the layer as given, though r²SCAN+rVV10 doesn't show it to stay at 150 or 250 or 350 °C.", "cell": "1.57 nm², with 163 atoms in the slab and its layer, 2×2 k-points and a cutoff of 540 eV", "not_searched": ["No attack on the inhibitor was searched, since none of the usual sorts suits it and this precursor."], "whole_molecule": {"held_by": "no bond or hydrogen bond, going by distances", "shortest_distances_Å": {"its H to an inhibitor's H": 2.23}, "height_of_its_Ru_above_the_undisturbed_layer's_highest_heavy_atom_Å": 2.6, "bader_charge_of_the_bound_molecule_e": -0.03, "binding_energy_eV": {"r²SCAN+rVV10": -0.56, "rev-vdW-DF2": -0.45, "optB88-vdW": -0.66, "spread": "0.21 eV (38%)"}, "vibrations": "estimated", "desorption": {"log10_rate_constant_per_second": {"r²SCAN+rVV10": ["at once", "at once", "at once"], "rev-vdW-DF2": ["at once", "at once", "at once"], "optB88-vdW": [11.9, "at once", "at once"]}}}, "fastest_reaction_by_r²SCAN+rVV10_at_250_C": {"equation": "Ru(dmbd)(CO)₃ → C₉H₉O₃Ru* + H*, by C–H scission", "doubts": ["Some of these results are doubtful; see the notes after them."], "sort": "scission of one of its C–H bonds", "lengths_at_its_top_Å": {"C–H, parting": 1.6}, "reaction_energy_eV": {"r²SCAN+rVV10": -0.3, "rev-vdW-DF2": 0.14, "optB88-vdW": -0.14, "spread": "0.44 eV (147%)"}, "vibrations": "estimated", "log10_prefactor_per_second_at_250_C": 11.7, "notes_on_the_results": {"doubts": ["By r²SCAN+rVV10 at 250 °C its H could return within a second, so its rate holds only if that H is carried off.", "The search moved inhibitors by up to 3.2 Å across the face, and the energies include that. No barrier to those moves was calculated, so the layer may block more than this shows."]}}, "notes_on_the_results": {"doubts": ["The whole precursor binds more strongly once it has entered between the inhibitors, which is listed as a reaction."]}}, "SiOCH": {"cell": "1.45 nm², with 121 atoms in the slab and its layer, 1×1 k-points and a cutoff of 540 eV", "not_searched": ["No attack on the inhibitor was searched, since none of the usual sorts suits it and this precursor."], "whole_molecule": {"held_by": "no bond or hydrogen bond, going by distances", "shortest_distances_Å": {"its O to the face's Si": 3.23}, "height_of_its_Ru_above_the_undisturbed_layer's_highest_heavy_atom_Å": -0.2, "bader_charge_of_the_bound_molecule_e": -0.01, "binding_energy_eV": {"r²SCAN+rVV10": -0.6, "rev-vdW-DF2": -0.47, "optB88-vdW": -0.79, "HSE06-D3(BJ)": -0.65, "ωB97M-V": -0.68, "spread": "0.32 eV (53%)"}, "vibrations": "estimated", "desorption": {"log10_rate_constant_per_second": {"r²SCAN+rVV10": [12.6, "at once", "at once"], "rev-vdW-DF2": ["at once", "at once", "at once"], "optB88-vdW": [10.3, 11.9, 12.9], "HSE06-D3(BJ)": [12.0, "at once", "at once"], "ωB97M-V": [11.7, 13.0, "at once"]}}}, "other_reactions": [{"equation": "O–H* + Ru(dmbd)(CO)₃ → O–Ru(CO)₃(dmbd·H)*", "doubts": ["Some of these results are doubtful; see the notes after them."], "r²SCAN+rVV10": {"reaction_energy_eV": 0.13}, "notes_on_the_results": {"doubts": ["At 250 °C its product mostly falls back.", "Its saddle wasn't followed down to the reactants and the products."]}}]}}, "precursor_on_a_layer_with_one_molecule_missing": {"Ru(0001)": {"note": "These take the layer as given, though r²SCAN+rVV10 doesn't show it to stay at 150 or 250 or 350 °C.", "cell": "1.57 nm², with 142 atoms in the slab and its layer, 2×2 k-points and a cutoff of 540 eV", "not_searched": ["No further reaction was searched, since in the learned potential the precursor reacts freely with the face itself."], "whole_molecule": {"held_by": "bonding of its C to the face's Ru, bonding of its Ru to the face's Ru and bonding of its O to the face's Ru", "shortest_distances_Å": {"its C to the face's Ru": 1.92}, "height_of_its_Ru_above_the_undisturbed_layer's_highest_heavy_atom_Å": -2.3, "bader_charge_of_the_bound_molecule_e": -1.54, "binding_energy_eV": {"r²SCAN+rVV10": -4.21, "rev-vdW-DF2": -3.62, "optB88-vdW": -3.54, "spread": "0.67 eV (16%)"}, "vibrations": "estimated", "desorption": {"log10_prefactor_per_second_at_250_C": 20.8, "log10_rate_constant_per_second": {"r²SCAN+rVV10": [-28.5, -19.1, -12.7], "rev-vdW-DF2": [-21.5, -13.4, -7.9], "optB88-vdW": [-20.6, -12.6, -7.3], "spread": [7.9, 6.5, 5.4]}}}, "other_reactions": [{"equation": "Ru(dmbd)(CO)₃ → its products* (Ru–C parted)", "doubts": ["Some of these results are doubtful; see the notes after them."], "r²SCAN+rVV10": {"reaction_energy_eV": -3.87}, "notes_on_the_results": {"doubts": ["No barrier was found.", "At 250 °C its product mostly falls back.", "That nothing hinders its way from the gas is the learned potential's finding alone."]}}]}, "SiOCH": "The cell holds one molecule, so this is the clean surface."}, "comparison": {"about": "These are calculated steps on ideal slabs, and no forecast of whether or where a film grows, even where the methods agree. A rule that we built on such steps called 22 of 50 published cases of selective deposition rightly (44%), where always saying “no selectivity” gets 25. What follows comes from the same states as the rates above. The precursor's uptake is how often an empty site gains it for at least a second. Where the bound molecule stays that long, every collision is assumed to count, less any that a calculated saddle before that state turns back. Otherwise it's the collisions times the chance of its likeliest reaction that leaves its central atom there. It has a range where a product can fall back or carry that atom off, or where the whole molecule, if it ignored its neighbours, would fill most sites but leaves within a second, as the further step that uses that state up takes a second or no time. Where r²SCAN+rVV10 has a by-product leave within that second, its calculated exit is the further step, and gives no range. By our own criterion the inhibitor stays where a lone molecule takes the layer's form within 100 s at 100 Pa, and then can't return to the gas within a second. A form that loses an H to a metal, or an acidic one to a bare metallic nitride's N or a metal's adsorbed O (whose hop to the metal is assumed), stays instead unless it's over 0.2 eV uphill in free energy, with that H adsorbed or gone as H₂ at 0.1 Pa, and always where we lack the H's energy. The layer is then taken to be complete, unless heat removes one of its molecules, or takes one over the top of a scission on a metal (other than a β hydrogen's), within a second, which may only thin it, and the precursor then has no rate. Nor has it where a form that wouldn't last crosses such a top, or loses one of two fragments other than H, sooner than it returns to the gas. Otherwise, where no form stays the surface is taken to be clean, though a few molecules may still break there, and where only another form does, whose layer wasn't calculated, the precursor has no rate. A layer is full by our own cut-off on what a further molecule gains, and a missing molecule's site is as it was before the inhibitor came. Further bonds, cross-links and reactions of a molecule's leftover ligands are left out, and only a few sorts of loss were searched. A form that has given off a by-product is assumed not to return, though on a hydroxylated oxide it might, by taking a neighbouring OH's proton.", "the_inhibitor's_fate": {"Ru(0001)": {"note": "These leave out a possible way of decomposing, which wasn't searched.", "r²SCAN+rVV10": ["thins or decomposes", "thins or decomposes", "thins or decomposes"], "rev-vdW-DF2": ["thins or decomposes", "thins or decomposes", "thins or decomposes"], "optB88-vdW": ["thins or decomposes", "thins or decomposes", "thins or decomposes"]}, "SiOCH": {"note": "These leave out its decomposition, which has no calculated rate.", "r²SCAN+rVV10": ["stays", "stays", "stays"], "rev-vdW-DF2": ["stays", "stays", "stays"], "optB88-vdW": ["stays", "stays", "stays"], "HSE06-D3(BJ)": ["stays", "stays", "stays"], "ωB97M-V": ["stays", "stays", "stays"]}}, "log10_of_the_precursor's_uptake_on_Ru(0001)_over_that_on_SiOCH": {"without the inhibitor": {"r²SCAN+rVV10": [13.3, "12.0 to 13.6", "11.1 to 13.7"], "rev-vdW-DF2": [14.3, "12.6 to 15.0", "11.6 to 14.0"], "optB88-vdW": [10.5, "9.7 to 11.5", "9.2 to 11.7"], "spread": [3.8, 3.5, 2.4]}}, "at_250_C": {"the inhibitor": "By r²SCAN+rVV10, on Ru(0001) the inhibitor thins or decomposes, and on SiOCH it stays. On Ru(0001) heat breaks up a better-held molecule of the layer in very roughly 10^-11 s (C₅H₁₄NSi* → CH₂* + C₄H₁₂NSi*, -0.7 eV), though its fragments may rejoin. What that leaves can differ from the calculated gap. On Ru(0001) H₂ removes a better-held molecule of the layer in about 10^-3 s (C₅H₁₄NSi* + H₂ → SiMe₃(NMe₂) + H*, +0.6 eV), which may only thin it, as it's crowded. What that leaves can differ from the calculated gap. On SiOCH one more molecule would still lower the free energy, by about 0.4 eV, so a real layer may be denser, and may block better. On SiOCH the layer that we call full hides only 20% of the face, not counting any groups of the face's own. On SiOCH no rate is given for the layer's loss by heat.", "without the inhibitor": "By r²SCAN+rVV10, on Ru(0001) the precursor binds by 4.1 eV and stays, and is assumed to be taken up at every collision, which is an upper limit, as any barrier on its way in is left out. On SiOCH the precursor is taken up by reacting (O–H* + Ru(dmbd)(CO)₃ → O–Ru(CO)₃(dmbd·H)*), at about 10^-9 s⁻¹, or at about 10^-8 s⁻¹ if that product, which can fall back, is used up at once. On SiOCH that reaction may have an easier way than the one that is given, so the rate may be too low. Its calculated uptake is at least tenfold faster on Ru(0001) by all 3 methods."}}}